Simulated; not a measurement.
{"formula": "MnGeP2", "space_group": "I-42d", "property": "relaxed structure and ground state", "method": {"name": "PBE+U (U = 3.9 eV on Mn)", "program": "dft", "in_general": "The crystal is relaxed with density functional theory in a plane-wave PAW code, using PBE+U, with spin. That is PBE, a GGA functional, with Dudarev's U of 2.4 eV on V, 2.8 eV on Cr, 3.9 eV on Mn, 3.5 eV on Fe, 3.32 eV on Co, 6.2 eV on Ni, 4.38 eV on Mo and 6.2 eV on W. DFT starts from a learned potential's guess (PET-MAD or PET-OMat) where that lies near the starting structure, and from the starting structure too where the guess goes far. A few collinear magnetic orders are tried wherever a moment survives, and the relaxation keeps the starting symmetry unless such an order, or an order of the orbitals, lowers it. All this is at 0 K, for perfectly ordered crystals, without zero-point energy, spin–orbit coupling or long-range dispersion forces. Each U acts on the metal's d orbitals, made orthogonal to its neighbours' orbitals. The values are those that Wang et al. use (2021, Sci. Rep. 11, 15496), but we refitted V's, Cr's and Fe's to measured enthalpies, since theirs act on other orbitals and are too strong on these. With a U the d electrons can settle in several states. So where a magnetic ion's electrons have a choice of orbitals, or a magnet has little or no gap, the DFT code searches for the lowest state within the cell. Where its orbitals have less symmetry than the crystal, the atoms are free to follow.", "caveats": ["The U was chosen for oxides and halides, and favours moments. In our tests of r²SCAN+U the alloy FeAl, which has no magnetic order, got 2.7 μB on Fe."]}, "notes": ["The U was chosen for oxides and halides, and favours moments. In our tests of r²SCAN+U the alloy FeAl, which has no magnetic order, got 2.7 μB on Fe."], "values": {"volume_Å3_per_atom": 21.95, "density_g_per_cm3": 3.58, "band_gap_eV": 1.47, "least_direct_gap_eV": 1.75, "magnetic_order": "antiferromagnetic", "net_spin_moment_μB_per_formula_unit": 0.0, "largest_atomic_spin_moment_μB": 4.26}, "structure": {"cell": {"a": 5.713, "c": 10.76}, "sites": [["Mn", "4a", 0, 0, 0], ["Ge", "4b", 0, 0, 0.5], ["P", "8d", 0.2714, 0.25, 0.125]], "relaxed_in": "PBE+U (U = 3.9 eV on Mn)", "starting_structure": "a calculated one from the Alexandria database", "before_relaxation": {"space_group": "I-42d", "cell": {"a": 5.5, "c": 10.689}, "sites": [["Mn", "4a", 0, 0, 0], ["Ge", "4b", 0, 0, 0.5], ["P", "8d", 0.2387, 0.25, 0.125]]}}, "notes_on_the_results": {"notes": ["Relaxed MnGeP₂: space group I-42d, 8 atoms in the primitive cell, 21.95 Å³ per atom, 3.58 g/cm³", "Neighbours: Mn has 4 P at 2.50 Å [MnP₄ tetrahedron, angles 107 to 115°]. Ge has 4 P at 2.36 Å [GeP₄ tetrahedron]. P has 2 Ge at 2.36 Å and 2 Mn at 2.50 Å. The shortest Mn–Mn distance is 3.92 Å, Mn–Ge 3.92 Å and Ge–Ge 3.92 Å.", "Formation energy: not given, since in PBE+U it is measured from an energy of Mn fitted to oxides and halides, which may not hold here. In our tests in r²SCAN+U such fitted energies put FeS₂, MoS₂, VN, WC and NiAl 0.3 to 0.6 eV per atom above their measured enthalpies.", "Energy above competing phases: not given, for the same reason.", "Magnetism: antiferromagnetic, with no net moment. Spins are opposed in all of the Mn–Mn pairs at 3.92 Å. The spins form alternating (001) layers, 2.7 Å apart. The moments within atomic spheres, whose radii are about 0.4 of each atom's shortest bond and so grow with it, are Mn ±4.26 μB.", "This is the lowest state found from six collinear starts. On the structure relaxed from parallel spins, rougher runs with fewer k-points give the states these energies in meV per Mn, by the share of Mn–Mn pairs that are opposed: this order (all at 3.94 Å and none at 5.73 Å), −73; 3/4 at 3.94 Å and half at 5.73 Å, −58; half at 3.94 Å and all at 5.73 Å, −41; half at 3.94 Å and none at 5.73 Å, −41; parallel, 0. With each relaxed and with the full k-points, this state lies 75 meV per Mn below parallel spins. The list leaves out further states, from −28 up.", "Occupations of the d shells' natural orbitals, out of 1 for each spin, with U = 3.9 eV on Mn: Mn, majority 0.99 × 4, 0.98 and minority 0.13, 0.09 × 2, 0.02 × 2.", "Band gap (PBE+U): 1.47 eV, indirect, from Γ to the zone-boundary point k = (0, 0, 1). The least direct gap is 1.75 eV, at a point near k = (0.03, 0.01, 0.13). Here k is in the reciprocal axes of the conventional cell."], "on_the_method": {"caveats": ["Formation energy: not given, since in PBE+U it is measured from an energy of Mn fitted to oxides and halides, which may not hold here. In our tests in r²SCAN+U such fitted energies put FeS₂, MoS₂, VN, WC and NiAl 0.3 to 0.6 eV per atom above their measured enthalpies."]}}, "run_times": {"this_calculation": ["The learned potential PET-OMat, first guess at the structure, which DFT may not use (8 atoms): 13 s on 4 vCPUs (AMD EPYC).", "PBE+U single point, 14 runs (spin-polarised): from 5 s (8 atoms, 72 k-points, light settings) to 20 s (16 atoms, 54 k-points, light settings) on 4 vCPUs, summing to 2.7 min.", "PBE+U search for the lowest filling of the orbitals (8 atoms, 16 k-points, spin-polarised, light settings): 6 s on 4 vCPUs (Intel Xeon).", "PBE+U relaxation, 2 runs (8 atoms, spin-polarised): 11 s (75 k-points, 5 steps) and 22 s (245 k-points, 6 steps) on 4 vCPUs (AMD EPYC).", "PBE+U single point with band energies, 5 runs (8 atoms, 245 k-points, spin-polarised): from 12 s (bands at 20 k-points) to 20 s (bands at 5 k-points) on 4 vCPUs, summing to 74 s.", "Together these used 19 vCPU-minutes."]}}